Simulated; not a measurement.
{"formula": "Cu2ZnSnS4", "space_group": "I-4", "property": "a calculation that gave no result", "of": "the paramagnet's gap, local moments and mass enhancement, from its d electrons' repulsion", "method": {"name": "DFT+DMFT, starting from the crystal as relaxed in r²SCAN", "program": "Quantum ESPRESSO 7.5", "settings": {"double_counting": "fixed", "bands": "pbesol", "kelvin": 600, "anion_u": true}, "in_general": "Dynamical mean-field theory solves open d shells' density–density repulsion by quantum Monte Carlo, without magnetic order, spin–orbit coupling or correlations between atoms. It starts from DFT, with a fixed U lowering anions' p levels. U is from linear response (±0.5 eV), and J 70% of the atom's. Gaps are mostly within 1 eV of measurement (Fe₂O₃'s is nearly doubled), γ within about threefold. Some Mott insulators stay metallic. This calculation starts from PBEsol's bands. In our tests its gaps on r²SCAN's and PBEsol's bands differed by up to about 0.8 eV, either way. On r²SCAN's its γ was lower in 9 of 10 metals, typically by 15%, and so further below measurement in 8. On r²SCAN's bands over a third of the high-spin oxides of Mn, Fe and Co didn't settle, and so got no values. On PBEsol's, the fluoride MnF₂'s gap is 2 to 4 eV too narrow. Quantum ESPRESSO gives the bands and U. TRIQS gives the orbitals and lattice sums, and w2dynamics the Monte Carlo, which TRIQS repeats. Our own scripts run the loop, fit the self-energy, and derive gaps, masses and γ."}, "notes": ["Its times may leave out other runs that it had begun."], "structure": {"cell": {"a": 5.414, "c": 10.823}, "sites": [["Cu", "2a", 0, 0, 0], ["Cu", "2c", 0, 0.5, 0.25], ["Zn", "2b", 0, 0, 0.5], ["Sn", "2d", 0, 0.5, 0.75], ["S", "8g", 0.2422, 0.2642, 0.3791]], "relaxed_in": "r²SCAN", "starting_structure": "a measured one from the Crystallography Open Database"}, "notes_on_the_results": {"notes": ["In PBEsol without spin, the d shells of Cu1 and Cu2 have under 0.25 states in the nearest 1.5 eV of the filled bands or of the empty ones. That is this method's cut-off, so it finds no open shell to correlate."]}, "run_times": {"this_calculation": ["Quantum ESPRESSO, PBEsol ground state with its orbital projections (8 atoms): 15 s on 16 vCPUs (AMD EPYC)."]}}